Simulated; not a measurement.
{"formula": "PbCoHBP2O9", "space_group": "P-1", "property": "Bader charges", "method": {"name": "r²SCAN+U (U = 2.3 eV on Co), with Bader's analysis of the density", "program": "our DFT code", "known_error": "In our tests on over 100 crystals, our DFT code's and VASP's mean charges of an element differed by 0.01 e in the median, and by about 0.3 e at most, in perchlorates, where our DFT code's match a calculation with all the electrons."}, "notes": ["Sites are numbered by element in the order of the structure's list, and are given only where an element's atoms differ by 0.05 e or more.", "A Bader charge is not an oxidation state: in a salt it's usually smaller, and in an alloy it also counts how the atoms share the space.", "Our own script averages the atoms' charges, and gives any maximum of the density on a bond between two like atoms of a non-metal or metalloid to those atoms.", "The values leave out spin–orbit coupling.", "The remaining notes are on the crystal's structure and ground state.", "In our tests on oxides, the gap in r²SCAN with a U missed measured ones by 0.5 eV on average, and was about as often too wide as too narrow.", "r²SCAN+U can choose the wrong magnetic order, or give one to a crystal that really has none."], "structure": {"cell": {"a": 5.222, "b": 7.888, "c": 8.401, "alpha": 89.96, "beta": 79.35, "gamma": 87.74}, "sites": [["Pb", "2i", 0.2312, 0.3046, 0.0808], ["Co", "2i", 0.2311, 0.8016, 0.1977], ["H", "2i", 0.0227, 0.8333, 0.5006], ["B", "2i", 0.3749, 0.7457, 0.5453], ["P", "2i", 0.2724, 0.9352, 0.819], ["P", "2i", 0.3067, 0.4306, 0.7044], ["O", "2i", 0.0114, 0.0301, 0.1998], ["O", "2i", 0.0595, 0.3734, 0.8144], ["O", "2i", 0.1993, 0.815, 0.4429], ["O", "2i", 0.2346, 0.6082, 0.6425], ["O", "2i", 0.2782, 0.7898, 0.942], ["O", "2i", 0.377, 0.3117, 0.554], ["O", "2i", 0.4003, 0.093, 0.8659], ["O", "2i", 0.444, 0.8715, 0.656], ["O", "2i", 0.4708, 0.5676, 0.2006]], "relaxed_in": "r²SCAN+U (U = 2.3 eV on Co)", "starting_structure": "a measured one from the Crystallography Open Database"}, "values": {"mean_charges_e": {"Pb": 1.54, "Co": 1.5, "H": 0.61, "B": 2.46, "P": 3.88, "O": -1.54}, "charges_of_unlike_sites_e": {"O1": -1.53, "O2": -1.53, "O3": -1.38, "O4": -1.62, "O5": -1.53, "O6": -1.61, "O7": -1.53, "O8": -1.61, "O9": -1.54}, "mean_basin_volumes_Å3": {"Pb": 21.5, "Co": 9.3, "H": 3.0, "B": 1.1, "P": 2.7, "O": 14.4}}, "ground_state": {"method": "r²SCAN+U", "program": "our DFT code", "energy_above_hull_meV_per_atom": 0, "magnetic_order": "antiferromagnetic"}, "run_times": {"this_property": ["Our DFT code, r²SCAN+U single point with Bader charges (30 atoms, 112 k-points, spin-polarised): 2.0 min on 16 vCPUs (Intel Xeon)."]}}